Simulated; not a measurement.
{"formula": "GdBi2O4F", "space_group": "P4/mmm", "property": "Bader charges", "method": {"name": "r²SCAN, with Bader's analysis of the density", "program": "our DFT code", "known_error": "In our tests on over 100 crystals, our DFT code's and VASP's mean charges of an element differed by 0.01 e in the median, and by about 0.3 e at most, in perchlorates, where our DFT code's match a calculation with all the electrons."}, "notes": ["A Bader charge is not an oxidation state: in a salt it's usually smaller, and in an alloy it also counts how the atoms share the space.", "Our own script averages the atoms' charges, and gives any maximum of the density on a bond between two like atoms of a non-metal or metalloid to those atoms.", "The values leave out spin–orbit coupling.", "The remaining notes are on the crystal's structure and ground state.", "The gap in r²SCAN is typically 20 to 30% too narrow, by our tests.", "With spin–orbit coupling a gap in r²SCAN is usually too narrow, so it needn't be nearer the real one than the gap without.", "r²SCAN can choose the wrong magnetic order, or give one to a crystal that really has none."], "structure": {"cell": {"a": 3.827, "c": 8.59}, "sites": [["Gd", "1a", 0, 0, 0], ["Bi", "2h", 0.5, 0.5, 0.2962], ["O", "4i", 0, 0.5, 0.1662], ["F", "1b", 0, 0, 0.5]], "relaxed_in": "r²SCAN", "starting_structure": "a calculated one from the Open Quantum Materials Database"}, "values": {"mean_charges_e": {"Gd": 2.2, "Bi": 1.92, "O": -1.3, "F": -0.85}, "mean_basin_volumes_Å3": {"Gd": 13.7, "Bi": 20.5, "O": 13.1, "F": 18.5}}, "ground_state": {"method": "r²SCAN", "program": "our DFT code", "energy_above_hull_meV_per_atom": 40, "magnetic_order": "antiferromagnetic"}, "run_times": {"this_property": ["Our DFT code, r²SCAN single point with Bader charges (16 atoms, 147 k-points, spin-polarised): 92 s on 4 vCPUs (Intel Xeon)."]}}